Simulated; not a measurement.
{"formula": "La4N2Te2Se", "space_group": "C2/m", "property": "infrared spectrum", "method": {"name": "r²SCAN+rVV10, from the harmonic vibrations at Γ and the Born charges, with the response to a field in r²SCAN", "program": "dft", "known_error": "In our tests of r²SCAN on 200 measured infrared and Raman lines of 41 crystals, half of the frequencies were within 1.6% and nine in ten within 7%, soft ones worst, but no intensity was compared with a measurement."}, "notes": ["By symmetry, the optical modes are 8Ag + 4Bg, seen in Raman spectra alone; and 4Au + 8Bu, seen in infrared spectra alone.", "Only a few kinds of bond are examined in naming a mode's motion, so it may also stretch others.", "The lines are at their harmonic, transverse frequencies. Stability away from Γ wasn't calculated. Intensities are areas, averaged over directions and for a mole of the formula as it's written. A relative one has the largest as 100, and is null where symmetry forbids the line. Brackets give the direction of the field that is absorbed. Only the main shares of the kinetic energy are given.", "The values leave out spin–orbit coupling.", "The remaining notes are on the crystal's structure and ground state.", "Without spin–orbit coupling, a narrow gap in r²SCAN+rVV10 of a compound of Sb, Te, Hg or Tl can be too wide as well as too narrow."], "structure": {"cell": {"a": 16.084, "b": 4.196, "c": 7.754, "beta": 110.34}, "sites": [["La", "4i", 0.2117, 0, 0.155], ["La", "4i", 0.4591, 0, 0.2396], ["N", "4i", 0.3265, 0, 0.0234], ["Te", "4i", 0.1318, 0, 0.5354], ["Se", "2a", 0, 0, 0]], "relaxed_in": "r²SCAN+rVV10", "starting_structure": "a calculated one from the Alexandria database"}, "values": {"infrared_active_lines": 12, "strongest_line_cm-1": 471, "its_intensity_km_per_mol": 3402, "total_intensity_km_per_mol": 9205, "highest_polar_longitudinal_frequency_cm-1": 569, "lines": [{"frequency_cm-1": 69, "symmetry": "Bu (⊥ b)", "relative_intensity": 2, "raman_active": false, "kinetic_energy": "La 45%, Te 44%"}, {"frequency_cm-1": 69, "symmetry": "Bg", "relative_intensity": null, "raman_active": true, "kinetic_energy": "Te 98%"}, {"frequency_cm-1": 72, "symmetry": "Au (∥ b)", "relative_intensity": 5, "raman_active": false, "kinetic_energy": "La 56%, Te 43%"}, {"frequency_cm-1": 82, "symmetry": "Ag", "relative_intensity": null, "raman_active": true, "kinetic_energy": "La 52%, Te 48%"}, {"frequency_cm-1": 88, "symmetry": "Ag", "relative_intensity": null, "raman_active": true, "kinetic_energy": "Te 98%"}, {"frequency_cm-1": 89, "symmetry": "Bg", "relative_intensity": null, "raman_active": true, "kinetic_energy": "La 98%"}, {"frequency_cm-1": 90, "symmetry": "Au (∥ b)", "relative_intensity": 1, "raman_active": false, "kinetic_energy": "La 58%, Te 29%"}, {"frequency_cm-1": 93, "symmetry": "Bu (⊥ b)", "relative_intensity": 6, "raman_active": false, "kinetic_energy": "La 53%, Te 41%"}, {"frequency_cm-1": 103, "symmetry": "Ag", "relative_intensity": null, "raman_active": true, "kinetic_energy": "La 97%"}, {"frequency_cm-1": 104, "symmetry": "Bu (⊥ b)", "relative_intensity": 6, "raman_active": false, "kinetic_energy": "Te 53%, La 44%"}, {"frequency_cm-1": 108, "symmetry": "Bg", "relative_intensity": null, "raman_active": true, "kinetic_energy": "La 100%"}, {"frequency_cm-1": 115, "symmetry": "Ag", "relative_intensity": null, "raman_active": true, "kinetic_energy": "Te 51%, La 49%"}, {"frequency_cm-1": 125, "symmetry": "Bu (⊥ b)", "relative_intensity": 6, "raman_active": false, "kinetic_energy": "Se 82%"}, {"frequency_cm-1": 155, "symmetry": "Ag", "relative_intensity": null, "raman_active": true, "kinetic_energy": "La 97%"}, {"frequency_cm-1": 156, "symmetry": "Au (∥ b)", "relative_intensity": 7, "raman_active": false, "kinetic_energy": "Se 78%, La 22%"}, {"frequency_cm-1": 165, "symmetry": "Bu (⊥ b)", "relative_intensity": 10, "raman_active": false, "kinetic_energy": "Se 79%, La 18%"}, {"frequency_cm-1": 181, "symmetry": "Ag", "relative_intensity": null, "raman_active": true, "kinetic_energy": "La 98%"}, {"frequency_cm-1": 182, "symmetry": "Bu (⊥ b)", "relative_intensity": 0, "raman_active": false, "kinetic_energy": "La 97%"}, {"frequency_cm-1": 298, "symmetry": "Au (∥ b)", "relative_intensity": 66, "raman_active": false, "kinetic_energy": "N 96%", "motion": "stretches La–N"}, {"frequency_cm-1": 347, "symmetry": "Bg", "relative_intensity": null, "raman_active": true, "kinetic_energy": "N 100%", "motion": "stretches La–N"}, {"frequency_cm-1": 349, "symmetry": "Ag", "relative_intensity": null, "raman_active": true, "kinetic_energy": "N 98%", "motion": "stretches La–N"}, {"frequency_cm-1": 411, "symmetry": "Bu (⊥ b)", "relative_intensity": 61, "raman_active": false, "kinetic_energy": "N 94%", "motion": "stretches La–N"}, {"frequency_cm-1": 471, "symmetry": "Bu (⊥ b)", "relative_intensity": 100, "raman_active": false, "kinetic_energy": "N 95%", "motion": "stretches La–N"}, {"frequency_cm-1": 547, "symmetry": "Ag", "relative_intensity": null, "raman_active": true, "kinetic_energy": "N 97%", "motion": "stretches La–N"}]}, "ground_state": {"method": "r²SCAN+rVV10", "program": "dft", "energy_above_hull_meV_per_atom": 5, "magnetic_order": "none"}, "notes_on_the_results": {"notes": ["The Born charges, as means over directions and each element's atoms, are 4.08 for La, −4.04 for N, −2.70 for Te and −2.81 for Se. A line's dipole needn't follow from the mean Born charges, since their principal values run from −5.21 to −3.11 for N and from −3.62 to −1.99 for Se."]}, "run_times": {"this_property": ["r²SCAN+rVV10 finite-difference Γ-point phonons with their ground state (9 atoms, 96 k-points): 2.1 min on 16 vCPUs (Intel Xeon).", "r²SCAN DFPT permittivity and Born charges with their ground state (9 atoms, 96 k-points, further k-points of its own for the field's response): 50 s on 16 vCPUs (AMD EPYC).", "Together these used 47 vCPU-minutes."]}}